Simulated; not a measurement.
{"formula": "Li2B6O9F2", "space_group": "Cc", "property": "phonon spectrum", "method": {"name": "harmonic phonons by finite displacements in r²SCAN", "program": "The DFT code for the forces and phonopy 4.13 for the interpolation, with our own scripts for the force constants and sums", "known_error": "In our tests of r²SCAN on insulators without moments, the highest optical frequency at Γ, without any longitudinal shift, was typically 1.3% from the measured one (91 crystals) and the entropy at 298 K 1.2% (62), with nine in ten within about 6 and 4%, but one soft polar mode was 30% too low."}, "notes": ["The force constants are from frozen waves at 6 distinct wavevectors, on a superlattice that is at least 9 Å across.", "The LO–TO splitting is from Born charges and ε∞ found by perturbation theory with r²SCAN.", "The optical frequencies at Γ are without the shift of the longitudinal modes.", "The sums over the modes are given whether or not the crystal survives to each temperature, and leave out anharmonicity and thermal expansion.", "An instability between the calculated wavevectors could be missed, as could a weak one to a uniform strain.", "The Debye temperature is that of a Debye spectrum with the same mean frequency, and can lie far from the usual one, which rests on the sound waves.", "The dispersion's lines are in the reciprocal axes of the conventional cell, and run from Γ up to the wave that doubles the primitive cell. A point with * is interpolated, which is least sure for the lowest branches, and can make a real mode imaginary. At ζ = 0 the longitudinal modes have their shift for that direction. On a superlattice under 10 Å across, a low mode with * can be off by half or more, as one was in our test of HfVGe. Only the lowest and the highest modes are listed, and … stands for the rest.", "Wavevectors q are in the reciprocal axes of the conventional cell. After ≡ comes the shortest equivalent one.", "The remaining notes are on the crystal's structure and ground state.", "The gap in r²SCAN is typically 20 to 30% too narrow, by our tests."], "caution": "Some of these results are doubtful; see the notes after them.", "structure": {"cell": {"a": 4.817, "b": 16.19, "c": 10.027, "beta": 91.91}, "sites": [["Li", "4a", 0, 0.036, 0], ["Li", "4a", 0.0807, 0.2545, 0.17], ["B", "4a", -0.007, 0.0951, 0.707], ["B", "4a", 0.039, 0.3683, 0.6027], ["B", "4a", 0.2295, 0.2573, 0.4608], ["B", "4a", 0.245, 0.4663, 0.765], ["B", "4a", 0.3429, 0.1634, 0.8754], ["B", "4a", 0.4835, 0.148, 0.3419], ["O", "4a", 0.0235, 0.269, 0.3651], ["O", "4a", 0.1549, 0.4178, 0.868], ["O", "4a", 0.1813, 0.153, 0.7664], ["O", "4a", 0.192, 0.4442, 0.6355], ["O", "4a", 0.2514, 0.3057, 0.5701], ["O", "4a", 0.342, 0.1174, 0.9892], ["O", "4a", 0.3822, 0.1636, 0.2157], ["O", "4a", 0.3951, 0.4656, 0.3027], ["O", "4a", 0.4248, 0.1974, 0.4483], ["F", "4a", 0.1241, 0.054, 0.6004], ["F", "4a", 0.2654, 0.3597, 0.1516]], "relaxed_in": "r²SCAN", "starting_structure": "a calculated one from the Materials Project"}, "values": {"has_imaginary_modes": null, "highest_frequency_cm-1": 1576, "optical_frequencies_at_gamma_cm-1": [59, 59, 81, 81, 89, 89, 107, 110, 126, 132, 134, 156, 160, 160, 169, 178, 185, 194, 204, 225, 232, 242, 249, 254, 257, 271, 300, 313, 316, 318, 322, 324, 334, 345, 347, 368, 369, 373, 389, 403, 403, 412, 416, 419, 448, 459, 460, 476, 483, 507, 522, 538, 539, 552, 563, 588, 597, 617, 626, 635, 648, 659, 662, 675, 677, 685, 691, 704, 706, 729, 757, 760, 764, 777, 782, 796, 817, 899, 924, 927, 941, 942, 948, 990, 992, 993, 1005, 1012, 1028, 1059, 1061, 1072, 1116, 1177, 1184, 1258, 1266, 1327, 1337, 1365, 1368, 1386, 1398, 1405, 1437, 1443, 1449, 1463, 1485, 1529, 1567], "highest_longitudinal_frequency_at_gamma_cm-1": 1576, "frequencies_at_zone_boundary_cm-1": {"q = (1, 0, 0) ≡ (0, 1, 0)": [21, 48, 57, 63, 74, 76, 90, 90, 98, 108, 110, 119, 128, 146, 154, 155, 161, 168, 169, 185, 204, 206, 225, 232, 246, 253, 258, 260, 287, 291, 310, 310, 317, 322, 325, 334, 339, 340, 369, 369, 376, 380, 399, 400, 418, 419, 433, 454, 463, 471, 477, 485, 520, 534, 536, 537, 545, 553, 571, 581, 614, 618, 650, 652, 662, 672, 677, 679, 692, 692, 706, 707, 731, 738, 767, 768, 775, 786, 799, 862, 890, 907, 915, 945, 948, 962, 990, 994, 995, 996, 1020, 1039, 1040, 1066, 1108, 1112, 1186, 1188, 1271, 1293, 1345, 1352, 1369, 1378, 1390, 1392, 1426, 1431, 1446, 1459, 1478, 1488, 1542, 1561], "q = (0, 0, 1/2)": [31, 31, 55, 55, 72, 72, 88, 88, 98, 98, 114, 114, 130, 130, 156, 156, 167, 167, 185, 185, 193, 193, 230, 230, 240, 240, 256, 256, 291, 291, 312, 312, 317, 317, 334, 334, 346, 346, 369, 369, 390, 390, 399, 399, 419, 419, 433, 433, 464, 464, 479, 479, 514, 514, 538, 538, 562, 562, 587, 587, 624, 624, 643, 643, 660, 660, 677, 677, 688, 688, 708, 708, 744, 744, 764, 764, 781, 781, 802, 802, 919, 919, 931, 931, 948, 948, 991, 991, 1004, 1004, 1028, 1028, 1065, 1065, 1112, 1112, 1181, 1181, 1263, 1263, 1334, 1334, 1372, 1372, 1399, 1399, 1443, 1443, 1453, 1453, 1480, 1480, 1568, 1568], "q = (1, 0, 1/2) ≡ (0, 1, 1/2)": [40, 40, 54, 54, 79, 79, 94, 94, 105, 105, 114, 114, 135, 135, 157, 157, 172, 172, 178, 178, 194, 194, 228, 228, 250, 250, 256, 256, 294, 294, 301, 301, 320, 320, 331, 331, 341, 341, 369, 369, 383, 383, 399, 399, 420, 420, 440, 440, 466, 466, 484, 484, 526, 526, 542, 542, 544, 544, 574, 574, 621, 621, 649, 649, 664, 664, 682, 682, 687, 687, 708, 708, 738, 738, 769, 769, 778, 778, 822, 822, 905, 905, 931, 931, 960, 960, 991, 991, 995, 995, 1021, 1021, 1056, 1056, 1112, 1112, 1188, 1188, 1280, 1280, 1334, 1334, 1380, 1380, 1394, 1394, 1430, 1430, 1455, 1455, 1483, 1483, 1555, 1555], "q = (1/2, 1/2, 1/2)": [47, 53, 69, 79, 80, 84, 94, 99, 104, 114, 119, 131, 136, 138, 154, 162, 166, 176, 181, 182, 193, 211, 220, 227, 235, 255, 258, 263, 288, 293, 302, 307, 314, 315, 331, 338, 351, 353, 362, 369, 373, 378, 386, 398, 418, 422, 430, 438, 455, 467, 481, 485, 512, 524, 536, 539, 544, 568, 573, 580, 604, 635, 637, 644, 648, 653, 665, 675, 700, 706, 714, 720, 732, 747, 761, 767, 777, 785, 794, 843, 894, 918, 936, 946, 954, 958, 987, 996, 1006, 1010, 1012, 1026, 1044, 1057, 1076, 1102, 1184, 1187, 1270, 1283, 1328, 1342, 1369, 1371, 1388, 1398, 1416, 1430, 1446, 1454, 1462, 1472, 1530, 1539], "q = (1/2, 1/2, 0)": [50, 63, 69, 77, 83, 88, 94, 100, 108, 113, 121, 129, 139, 140, 157, 159, 165, 169, 176, 185, 199, 211, 217, 226, 240, 253, 255, 269, 288, 293, 300, 308, 310, 315, 332, 338, 347, 353, 361, 367, 373, 377, 387, 400, 410, 418, 425, 452, 454, 468, 477, 487, 515, 523, 537, 539, 543, 562, 575, 590, 602, 635, 636, 639, 648, 653, 668, 671, 698, 707, 720, 724, 732, 750, 760, 768, 777, 781, 797, 824, 910, 922, 934, 941, 956, 959, 987, 998, 1004, 1012, 1015, 1019, 1048, 1057, 1079, 1100, 1184, 1186, 1272, 1281, 1328, 1338, 1368, 1376, 1389, 1400, 1415, 1420, 1452, 1454, 1462, 1472, 1529, 1539]}, "dispersion_cm-1": {"(ζ, 0, 0)": {"ζ = 0": [0, 0, 0, 59, 60, 81, 81, 89, 90, 107, 110, 126, 132, 134, 156, 160, 160, "…", 1460, 1471, 1485, 1532, 1567], "ζ = 1/2*": [54, 57, 68, 81, 83, 92, 92, 96, 111, 116, 124, 126, 132, 142, 157, "…", 1456, 1463, 1471, 1529, 1539], "ζ = 1": [21, 48, 57, 63, 74, 76, 89, 90, 98, 109, 111, 119, 128, 146, 154, "…", 1459, 1478, 1488, 1542, 1561]}, "(0, ζ, 0)": {"ζ = 0": [0, 0, 0, 59, 60, 81, 81, 89, 89, 107, 110, 126, 132, 134, 156, 160, 160, 169, "…", 1463, 1476, 1494, 1529, 1571], "ζ = 1/2*": [26, 39, 41, 60, 63, 78, 84, 86, 98, 108, 112, 122, 127, 147, 153, "…", 1461, 1477, 1490, 1535, 1567], "ζ = 1": [21, 48, 57, 63, 74, 76, 89, 90, 98, 109, 111, 119, 128, 146, 154, "…", 1459, 1478, 1488, 1542, 1561]}, "(0, 0, ζ)": {"ζ = 0": [0, 0, 0, 59, 59, 81, 82, 89, 89, 107, 110, 126, 132, 134, 156, 160, 160, "…", 1455, 1480, 1485, 1567, 1569], "ζ = 1/4*": [19, 22, 48, 58, 63, 76, 79, 88, 89, 109, 111, 123, 132, 132, 155, "…", 1455, 1479, 1483, 1568, 1569], "ζ = 1/2": [31, 31, 55, 55, 72, 72, 88, 88, 98, 98, 114, 114, 130, 130, 156, 156, 167, 167, 185, 185, 193, 193, 230, 230, 240, 240, 256, 256, 291, 291, "…", 1399, 1399, 1443, 1443, 1453, 1453, 1480, 1480, 1568, 1568]}}, "density_of_states": {"bin_width_cm-1": 100, "percent_of_modes": [7, 11, 8, 12, 7, 7, 8, 8, 2, 7, 6, 3, 2, 5, 6, 2]}, "mean_frequency_cm-1": 638, "mean_frequency_by_element_cm-1": {"Li": 332, "B": 917, "O": 583, "F": 353}, "debye_temperature_of_the_mean_frequency_K": 1223, "widest_gap_cm-1": 63, "branch_groups": [{"branches": 38, "range_cm-1": [0, 355], "kinetic_energy_percent": {"O": 50, "Li": 21, "F": 17, "B": 12}}, {"branches": 14, "range_cm-1": [361, 488], "kinetic_energy_percent": {"O": 52, "Li": 26, "F": 13}}, {"branches": 28, "range_cm-1": [507, 863], "kinetic_energy_percent": {"O": 52, "B": 36, "F": 10}}, {"branches": 6, "range_cm-1": [890, 970], "kinetic_energy_percent": {"O": 54, "B": 43}}, {"branches": 10, "range_cm-1": [985, 1117], "kinetic_energy_percent": {"B": 56, "O": 40}}, {"branches": 2, "range_cm-1": [1177, 1195], "kinetic_energy_percent": {"B": 52, "O": 48}}, {"branches": 2, "range_cm-1": [1258, 1304], "kinetic_energy_percent": {"B": 67, "O": 32}}, {"branches": 12, "range_cm-1": [1327, 1501], "kinetic_energy_percent": {"B": 70, "O": 29}}, {"branches": 2, "range_cm-1": [1526, 1576], "kinetic_energy_percent": {"B": 67, "O": 33}}], "zero_point_energy_meV_per_atom": 118.6, "vibrational_free_energy_meV_per_atom": {"50 K": 118, "100 K": 117, "200 K": 111, "298 K": 100, "600 K": 39, "1000 K": -89}, "vibrational_entropy_J_per_K_mol_atoms": {"50 K": 1.2, "100 K": 3.6, "200 K": 8.6, "298 K": 13.3, "600 K": 25.0, "1000 K": 36.0}, "isochoric_heat_capacity_J_per_K_mol_atoms": {"50 K": 2.2, "100 K": 5.0, "200 K": 9.9, "298 K": 13.5, "600 K": 19.8, "1000 K": 22.7}, "isochoric_specific_heat_at_298_K_J_per_g_K": 0.987, "mean_on_site_force_constant_N_per_m": {"Li": 51, "B": 648, "O": 472, "F": 213}, "rms_displacement_along_one_axis_at_298_K_Å": null, "rms_displacement_along_one_axis_at_0_K_Å": null, "rms_displacement_by_axis_at_298_K_Å": null}, "ground_state": {"method": "r²SCAN", "program": "dft", "energy_above_hull_meV_per_atom": 0, "magnetic_order": "none"}, "notes_on_the_results": {"notes": ["The zone's boundary is listed only where a wave doubles the cell. The softest mode there has 52% of its kinetic energy on O, 29% on F and 17% on B. F moves furthest.", "A mode at Γ or on the zone's boundary is too soft, beside the calculation's noise, to be sure of its frequency or that it's real, so the displacements are unsettled and may be far off, and the sums at 50 to 200 K are less sure than the rest."]}, "run_times": {"this_property": ["r²SCAN single point, 514 runs: from 6 s (38 atoms, 40 k-points) to 50 s (76 atoms, 20 k-points) on 16 vCPUs, summing to 2.6 h.", "r²SCAN DFPT permittivity and Born charges with their ground state (38 atoms, 30 k-points, further k-points of its own for the field's response): 23 s on 16 vCPUs (AMD EPYC).", "phonopy, phonon spectrum and thermal properties from given force constants (38 atoms): 63 s on 4 vCPUs (Intel Xeon).", "phonopy, phonon density of states from given force constants (38 atoms): 8 s on 4 vCPUs (AMD EPYC).", "phonopy, phonon dispersion from given force constants (38 atoms): 2 s on 4 vCPUs (AMD EPYC).", "Together these used 41 vCPU-hours."]}}